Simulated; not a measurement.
{"material": "amorphous Al₀.₈Ga₀.₂O₁.₂₉N₀.₁₄ on GaN", "family": "amorphous insulators on GaN and silicon carbide", "design": {"channel": "GaN", "host": "Al", "guest": "Ga", "share": 0.2, "nitrogen": 0.1}, "what": "one periodic stack of amorphous Al₀.₈Ga₀.₂O₁.₂₉N₀.₁₄ and GaN(0001), with two interfaces", "formula": "Al44Ga131H18N129O78", "method": "Quenched from the melt with the learned potential PET-MAD, and partly relaxed in r²SCAN with the channel's inner planes held. The barriers use this stack's line-up, HSE06 edges for the channel, and dielectric-dependent PBE0 edges for the vibrating glass. The channel is two mirrored halves, whose backs are capped with hydrogen and face each other across a gap.", "check_against_measurements": {"summary": "Barriers for holes were compared with 18 photoemission values from three groups, mostly of simple oxides on GaN. A change of insulator within one group's values was 0.63 eV off, against 1.03 eV for predicting no change, but among the metal oxides alone it was hardly better than predicting no change. Barriers for electrons failed the same check (1.6 eV off, no better than no change), and oxynitrides, the interface's own dipole and the other properties are unchecked.", "properties": {"barrier for holes": {"bar": "missed, with an error in a change of 0.63 eV, where 0.5 was allowed and predicting no change gives 1.03", "least_change_taken_as_resolved": "0.65 eV"}}, "failed": {"barrier for electrons": "an error in a change of 1.63 eV, against a bar of 0.50 and 1.60 for predicting no change"}}, "known_limit": "Against 12 measured cases on GaN and SiC, ten of this method's conduction edges were within about 0.8 eV, as often high as low. MgO's was about 3 eV too low, and that of an oxide of Al and Ti 1.5 eV too high. So a change in the barrier for electrons between insulators was no better than predicting none.", "caveats": ["By our own rule, a cell is partly crystallised if its cations' strongest Bragg peak is over half a perfect crystal's. Glassy ones have 0.15 to 0.4 of it, and some lie between.", "The hybrid's gaps of these glasses can miss those of real films by about 2 eV either way. Silica's is 9.9 eV against a measured 8.9 (Afanas'ev and Stesmans, 2000), and MgO's barriers on GaN are 2.3 eV for holes and 0.1 for electrons, against a measured 1.2 and 2.8 (Supardan and colleagues, 2019)."], "against_photoemission": "This very pair wasn't compared. In the check's Al₂O₃ on GaN, the insulator's conduction edge over the channel's valence edge is 0.13 eV above the median of 3 series of measurements (whose values span 0.8 eV), and the barrier for holes is within 0.1 eV of the median of 2 series of measurements (whose values span 0.8 eV). Nitrogen moves the valence edge, and this design may miss by another amount.", "quench_ps": 13.8, "partly_crystallised": false, "strongest_bragg_peak_of_the_cations": 0.228, "barriers_ev": {"electrons": 1.497, "holes": 1.471}, "r2scan_gap_at_one_k_point_ev": 0.674, "largest_force_left_ev_angstrom": 0.046, "structure_from_learned_potential": {"lattice_angstrom": [[9.567, 5.524, 0.0], [-9.567, 5.524, 0.0], [0.0, 0.0, 46.38]], "sites_fractional": [["Ga", 0.0009, 0.4978, 0.604], ["Ga", 0.1621, 0.8293, 0.6041], ["Ga", 0.0044, 0.0005, 0.6034], ["Ga", 0.1655, 0.3274, 0.603], ["Ga", 0.3271, 0.6618, 0.6068], ["Ga", 0.343, 0.1678, 0.6041], ["Ga", 0.4975, 0.5032, 0.6057], ["Ga", 0.6671, 0.8322, 0.6035], ["Ga", 0.5044, 0.0004, 0.6074], ["Ga", 0.6717, 0.3396, 0.6091], ["Ga", 0.8308, 0.6626, 0.6051], ["Ga", 0.834, 0.1661, 0.6038], ["N", 0.1677, 0.6676, 0.5904], ["N", 0.3357, 0.9962, 0.5926], ["N", 0.1728, 0.1638, 0.5904], ["N", 0.3278, 0.4984, 0.5905], ["N", 0.4971, 0.8313, 0.5931], ["N", 0.5054, 0.3375, 0.5923], ["N", 0.6668, 0.6672, 0.5901], ["N", 0.836, 0.0001, 0.5912], ["N", 0.6659, 0.1684, 0.5922], ["N", 0.8317, 0.4982, 0.5908], ["N", 0.9979, 0.8317, 0.5904], ["N", 0.0002, 0.3276, 0.59], ["Ga", 0.1671, 0.6665, 0.5489], ["Ga", 0.3338, 0.9991, 0.5495], ["Ga", 0.1677, 0.1665, 0.5485], ["Ga", 0.3331, 0.5005, 0.549], ["Ga", 0.4986, 0.8328, 0.5498], ["Ga", 0.5021, 0.335, 0.5498], ["Ga", 0.6668, 0.6663, 0.5488], ["Ga", 0.8338, 0.0002, 0.5488], ["Ga", 0.6661, 0.1677, 0.5498], ["Ga", 0.8323, 0.4993, 0.5493], ["Ga", 0.9991, 0.8323, 0.5487], ["Ga", 0.0002, 0.3329, 0.5485], ["N", 0.0, 0.5, 0.5352], ["N", 0.1667, 0.8333, 0.5352], ["N", 0.0, 0.0, 0.5352], ["N", 0.1667, 0.3333, 0.5352], ["N", 0.3333, 0.6667, 0.5352], ["N", 0.3333, 0.1667, 0.5352], ["N", 0.5, 0.5, 0.5352], ["N", 0.6667, 0.8333, 0.5352], ["N", 0.5, 0.0, 0.5352], ["N", 0.6667, 0.3333, 0.5352], ["N", 0.8333, 0.6667, 0.5352], ["N", 0.8333, 0.1667, 0.5352], ["Ga", 0.0, 0.5, 0.493], ["Ga", 0.1667, 0.8333, 0.493], ["Ga", 0.0, 0.0, 0.493], ["Ga", 0.1667, 0.3333, 0.493], ["Ga", 0.3333, 0.6667, 0.493], ["Ga", 0.3333, 0.1667, 0.493], ["Ga", 0.5, 0.5, 0.493], ["Ga", 0.6667, 0.8333, 0.493], ["Ga", 0.5, 0.0, 0.493], ["Ga", 0.6667, 0.3333, 0.493], ["Ga", 0.8333, 0.6667, 0.493], ["Ga", 0.8333, 0.1667, 0.493], ["N", 0.1667, 0.6667, 0.4792], ["N", 0.3333, 1.0, 0.4792], ["N", 0.1667, 0.1667, 0.4792], ["N", 0.3333, 0.5, 0.4792], ["N", 0.5, 0.8333, 0.4792], ["N", 0.5, 0.3333, 0.4792], ["N", 0.6667, 0.6667, 0.4792], ["N", 0.8333, 1.0, 0.4792], ["N", 0.6667, 0.1667, 0.4792], ["N", 0.8333, 0.5, 0.4792], ["N", 0.0, 0.8333, 0.4792], ["N", 1.0, 0.3333, 0.4792], ["Ga", 0.1667, 0.6667, 0.437], ["Ga", 0.3333, 1.0, 0.437], ["Ga", 0.1667, 0.1667, 0.437], ["Ga", 0.3333, 0.5, 0.437], ["Ga", 0.5, 0.8333, 0.437], ["Ga", 0.5, 0.3333, 0.437], ["Ga", 0.6667, 0.6667, 0.437], ["Ga", 0.8333, 1.0, 0.437], ["Ga", 0.6667, 0.1667, 0.437], ["Ga", 0.8333, 0.5, 0.437], ["Ga", 0.0, 0.8333, 0.437], ["Ga", 1.0, 0.3333, 0.437], ["N", 0.0, 0.5, 0.4232], ["N", 0.1667, 0.8333, 0.4232], ["N", 0.0, 0.0, 0.4232], ["N", 0.1667, 0.3333, 0.4232], ["N", 0.3333, 0.6667, 0.4232], ["N", 0.3333, 0.1667, 0.4232], ["N", 0.5, 0.5, 0.4232], ["N", 0.6667, 0.8333, 0.4232], ["N", 0.5, 0.0, 0.4232], ["N", 0.6667, 0.3333, 0.4232], ["N", 0.8333, 0.6667, 0.4232], ["N", 0.8333, 0.1667, 0.4232], ["Ga", 0.0, 0.5, 0.381], ["Ga", 0.1667, 0.8333, 0.381], ["Ga", 0.0, 0.0, 0.381], ["Ga", 0.1667, 0.3333, 0.381], ["Ga", 0.3333, 0.6667, 0.381], ["Ga", 0.3333, 0.1667, 0.381], ["Ga", 0.5, 0.5, 0.381], ["Ga", 0.6667, 0.8333, 0.381], ["Ga", 0.5, 0.0, 0.381], ["Ga", 0.6667, 0.3333, 0.381], ["Ga", 0.8333, 0.6667, 0.381], ["Ga", 0.8333, 0.1667, 0.381], ["N", 0.1667, 0.6667, 0.3672], ["N", 0.3333, 1.0, 0.3672], ["N", 0.1667, 0.1667, 0.3672], ["N", 0.3333, 0.5, 0.3672], ["N", 0.5, 0.8333, 0.3672], ["N", 0.5, 0.3333, 0.3672], ["N", 0.6667, 0.6667, 0.3672], ["N", 0.8333, 1.0, 0.3672], ["N", 0.6667, 0.1667, 0.3672], ["N", 0.8333, 0.5, 0.3672], ["N", 0.0, 0.8333, 0.3672], ["N", 1.0, 0.3333, 0.3672], ["H", 0.3333, 1.0, 0.3452], ["H", 0.1667, 0.1667, 0.3452], ["H", 0.3333, 0.5, 0.3452], ["H", 0.5, 0.8333, 0.3452], ["H", 0.6667, 0.6667, 0.3452], ["H", 0.6667, 0.1667, 0.3452], ["H", 0.8333, 0.5, 0.3452], ["H", 0.0, 0.8333, 0.3452], ["H", 1.0, 0.3333, 0.3452], ["Ga", 0.9974, 0.5013, 0.0027], ["Ga", 0.1593, 0.823, 0.0008], ["Ga", 0.0054, 0.9979, 0.9979], ["Ga", 0.168, 0.3363, 0.9994], ["Ga", 0.3359, 0.6673, 0.9996], ["Ga", 0.3576, 0.1798, 0.9979], ["Ga", 0.499, 0.502, 0.0002], ["Ga", 0.6724, 0.8384, 0.0011], ["Ga", 0.5067, 0.9969, 0.0006], ["Ga", 0.6522, 0.3227, 0.9998], ["Ga", 0.8286, 0.6646, 0.0049], ["Ga", 0.838, 0.1698, 0.0004], ["N", 0.1683, 0.664, 0.0148], ["N", 0.3345, 0.9978, 0.0109], ["N", 0.1765, 0.1688, 0.0099], ["N", 0.3323, 0.4988, 0.0142], ["N", 0.5036, 0.8332, 0.0144], ["N", 0.5027, 0.3432, 0.0167], ["N", 0.6619, 0.6689, 0.0147], ["N", 0.8434, 0.0064, 0.0138], ["N", 0.6699, 0.166, 0.0139], ["N", 0.8246, 0.4919, 0.0145], ["N", 0.9992, 0.833, 0.0155], ["N", 0.0013, 0.3339, 0.0139], ["Ga", 0.1677, 0.6666, 0.0564], ["Ga", 0.3334, 0.0001, 0.055], ["Ga", 0.1685, 0.1671, 0.0544], ["Ga", 0.3335, 0.4998, 0.0559], ["Ga", 0.5003, 0.833, 0.0562], ["Ga", 0.5003, 0.3348, 0.0572], ["Ga", 0.6646, 0.6665, 0.0566], ["Ga", 0.8353, 0.0011, 0.0559], ["Ga", 0.6676, 0.1671, 0.0561], ["Ga", 0.8314, 0.4979, 0.0565], ["Ga", 0.0005, 0.8344, 0.0567], ["Ga", 0.0004, 0.333, 0.0562], ["N", 0.0, 0.5, 0.0698], ["N", 0.1667, 0.8333, 0.0698], ["N", 0.0, 0.0, 0.0698], ["N", 0.1667, 0.3333, 0.0698], ["N", 0.3333, 0.6667, 0.0698], ["N", 0.3333, 0.1667, 0.0698], ["N", 0.5, 0.5, 0.0698], ["N", 0.6667, 0.8333, 0.0698], ["N", 0.5, 0.0, 0.0698], ["N", 0.6667, 0.3333, 0.0698], ["N", 0.8333, 0.6667, 0.0698], ["N", 0.8333, 0.1667, 0.0698], ["Ga", 0.0, 0.5, 0.112], ["Ga", 0.1667, 0.8333, 0.112], ["Ga", 0.0, 0.0, 0.112], ["Ga", 0.1667, 0.3333, 0.112], ["Ga", 0.3333, 0.6667, 0.112], ["Ga", 0.3333, 0.1667, 0.112], ["Ga", 0.5, 0.5, 0.112], ["Ga", 0.6667, 0.8333, 0.112], ["Ga", 0.5, 0.0, 0.112], ["Ga", 0.6667, 0.3333, 0.112], ["Ga", 0.8333, 0.6667, 0.112], ["Ga", 0.8333, 0.1667, 0.112], ["N", 0.1667, 0.6667, 0.1258], ["N", 0.3333, 1.0, 0.1258], ["N", 0.1667, 0.1667, 0.1258], ["N", 0.3333, 0.5, 0.1258], ["N", 0.5, 0.8333, 0.1258], ["N", 0.5, 0.3333, 0.1258], ["N", 0.6667, 0.6667, 0.1258], ["N", 0.8333, 1.0, 0.1258], ["N", 0.6667, 0.1667, 0.1258], ["N", 0.8333, 0.5, 0.1258], ["N", 0.0, 0.8333, 0.1258], ["N", 1.0, 0.3333, 0.1258], ["Ga", 0.1667, 0.6667, 0.168], ["Ga", 0.3333, 1.0, 0.168], ["Ga", 0.1667, 0.1667, 0.168], ["Ga", 0.3333, 0.5, 0.168], ["Ga", 0.5, 0.8333, 0.168], ["Ga", 0.5, 0.3333, 0.168], ["Ga", 0.6667, 0.6667, 0.168], ["Ga", 0.8333, 1.0, 0.168], ["Ga", 0.6667, 0.1667, 0.168], ["Ga", 0.8333, 0.5, 0.168], ["Ga", 0.0, 0.8333, 0.168], ["Ga", 1.0, 0.3333, 0.168], ["N", 0.0, 0.5, 0.1818], ["N", 0.1667, 0.8333, 0.1818], ["N", 0.0, 0.0, 0.1818], ["N", 0.1667, 0.3333, 0.1818], ["N", 0.3333, 0.6667, 0.1818], ["N", 0.3333, 0.1667, 0.1818], ["N", 0.5, 0.5, 0.1818], ["N", 0.6667, 0.8333, 0.1818], ["N", 0.5, 0.0, 0.1818], ["N", 0.6667, 0.3333, 0.1818], ["N", 0.8333, 0.6667, 0.1818], ["N", 0.8333, 0.1667, 0.1818], ["Ga", 0.0, 0.5, 0.224], ["Ga", 0.1667, 0.8333, 0.224], ["Ga", 0.0, 0.0, 0.224], ["Ga", 0.1667, 0.3333, 0.224], ["Ga", 0.3333, 0.6667, 0.224], ["Ga", 0.3333, 0.1667, 0.224], ["Ga", 0.5, 0.5, 0.224], ["Ga", 0.6667, 0.8333, 0.224], ["Ga", 0.5, 0.0, 0.224], ["Ga", 0.6667, 0.3333, 0.224], ["Ga", 0.8333, 0.6667, 0.224], ["Ga", 0.8333, 0.1667, 0.224], ["N", 0.1667, 0.6667, 0.2378], ["N", 0.3333, 1.0, 0.2378], ["N", 0.1667, 0.1667, 0.2378], ["N", 0.3333, 0.5, 0.2378], ["N", 0.5, 0.8333, 0.2378], ["N", 0.5, 0.3333, 0.2378], ["N", 0.6667, 0.6667, 0.2378], ["N", 0.8333, 1.0, 0.2378], ["N", 0.6667, 0.1667, 0.2378], ["N", 0.8333, 0.5, 0.2378], ["N", 0.0, 0.8333, 0.2378], ["N", 1.0, 0.3333, 0.2378], ["H", 0.3333, 1.0, 0.2598], ["H", 0.1667, 0.1667, 0.2598], ["H", 0.3333, 0.5, 0.2598], ["H", 0.5, 0.8333, 0.2598], ["H", 0.6667, 0.6667, 0.2598], ["H", 0.6667, 0.1667, 0.2598], ["H", 0.8333, 0.5, 0.2598], ["H", 0.0, 0.8333, 0.2598], ["H", 1.0, 0.3333, 0.2598], ["O", 0.6898, 0.9822, 0.9068], ["Al", 0.5078, 0.1659, 0.6641], ["O", 0.6662, 0.7101, 0.917], ["O", 0.6819, 0.8498, 0.6444], ["Al", 0.337, 0.5129, 0.9458], ["O", 0.0466, 0.5972, 0.8132], ["Al", 0.1071, 0.8985, 0.9404], ["Al", 0.3562, 0.0021, 0.7285], ["Al", 0.3558, 0.1445, 0.7882], ["O", 0.974, 0.8599, 0.6957], ["O", 0.1729, 0.551, 0.725], ["O", 0.8566, 0.0885, 0.8452], ["O", 0.3574, 0.161, 0.6454], ["O", 0.2089, 0.7627, 0.6934], ["Al", 0.1278, 0.2431, 0.7821], ["O", 0.3253, 0.5678, 0.8212], ["Al", 0.321, 0.7181, 0.7129], ["O", 0.7999, 0.6437, 0.9659], ["O", 0.7233, 0.8815, 0.9623], ["Al", 0.8456, 0.4212, 0.8963], ["O", 0.762, 0.454, 0.9262], ["O", 0.7892, 0.2996, 0.8083], ["O", 0.2049, 0.601, 0.8612], ["O", 0.3094, 0.4398, 0.6922], ["Al", 0.0751, 0.945, 0.7627], ["Ga", 0.8113, 0.7902, 0.9421], ["Al", 0.662, 0.3678, 0.8014], ["Al", 0.7042, 0.0121, 0.9448], ["Al", 0.8198, 0.7093, 0.7927], ["O", 0.1419, 0.3006, 0.8794], ["O", 0.3338, 0.9741, 0.864], ["Al", 0.6562, 0.6832, 0.6563], ["Al", 0.8559, 0.3316, 0.6579], ["O", 0.7795, 0.2599, 0.8798], ["Al", 0.7617, 0.5287, 0.7424], ["Al", 0.6489, 0.8059, 0.8899], ["N", 0.9972, 0.4845, 0.643], ["O", 0.4888, 0.456, 0.7332], ["O", 0.4694, 0.4729, 0.9593], ["N", 0.4136, 0.874, 0.7377], ["Ga", 0.1992, 0.2862, 0.7154], ["O", 0.4297, 0.1402, 0.7545], ["O", 0.707, 0.4148, 0.712], ["Al", 0.0537, 0.7576, 0.7128], ["O", 0.8486, 0.1844, 0.9571], ["O", 0.8706, 0.5519, 0.8713], ["Al", 0.5179, 0.5396, 0.7653], ["O", 0.7866, 0.5616, 0.8144], ["O", 0.0466, 0.0069, 0.6438], ["O", 0.2716, 0.9994, 0.8125], ["Al", 0.2253, 0.5222, 0.7604], ["Ga", 0.385, 0.4371, 0.8248], ["Al", 0.9411, 0.6212, 0.8371], ["Al", 0.2025, 0.161, 0.6584], ["O", 0.5471, 0.9995, 0.96], ["O", 0.9596, 0.6025, 0.6887], ["Al", 0.1625, 0.4687, 0.8879], ["O", 0.618, 0.0812, 0.8474], ["O", 0.5075, 0.2102, 0.8117], ["Al", 0.07, 0.677, 0.7773], ["O", 0.468, 0.7046, 0.7036], ["Ga", 0.4451, 0.0194, 0.8297], ["N", 0.6797, 0.332, 0.6524], ["Al", 0.4646, 0.0827, 0.9432], ["O", 0.4311, 0.284, 0.9102], ["O", 0.0058, 0.7973, 0.7865], ["O", 0.2403, 0.1263, 0.8752], ["O", 0.0005, 0.349, 0.8418], ["O", 0.827, 0.1652, 0.6446], ["O", 0.8025, 0.8526, 0.8054], ["Al", 0.9811, 0.484, 0.7196], ["O", 0.0096, 0.4315, 0.9104], ["O", 0.1692, 0.9084, 0.7365], ["O", 0.2051, 0.284, 0.8172], ["N", 0.8181, 0.68, 0.6457], ["O", 0.2186, 0.3547, 0.7527], ["O", 0.5147, 0.7821, 0.8682], ["Al", 0.8534, 0.1986, 0.7186], ["O", 0.9029, 0.3364, 0.694], ["N", 0.4886, 0.5476, 0.6437], ["O", 0.2045, 0.1482, 0.6954], ["O", 0.0279, 0.7966, 0.8508], ["Al", 0.427, 0.7963, 0.7753], ["O", 0.1189, 0.7977, 0.6438], ["O", 0.1564, 0.3749, 0.9596], ["Al", 0.5959, 0.2499, 0.7328], ["N", 0.7548, 0.9976, 0.7017], ["Ga", 0.6908, 0.0011, 0.6634], ["O", 0.0464, 0.0296, 0.8375], ["Al", 0.9206, 0.9823, 0.711], ["O", 0.4253, 0.8466, 0.8142], ["Al", 0.1185, 0.6482, 0.6608], ["Al", 0.3604, 0.0954, 0.8939], ["Al", 0.3124, 0.4885, 0.656], ["Al", 0.1347, 0.5034, 0.8247], ["O", 0.1973, 0.3108, 0.6428], ["Al", 0.9953, 0.3583, 0.9462], ["Al", 0.865, 0.9365, 0.8393], ["O", 0.0955, 0.4142, 0.7891], ["Ga", 0.9026, 0.7414, 0.8823], ["Al", 0.8082, 0.2219, 0.8421], ["O", 0.1836, 0.1161, 0.7749], ["O", 0.4967, 0.4351, 0.7958], ["Ga", 0.5606, 0.3859, 0.9384], ["O", 0.6375, 0.9048, 0.7669], ["N", 0.9578, 0.7639, 0.9196], ["O", 0.9241, 0.3424, 0.746], ["O", 0.5227, 0.1056, 0.9072], ["Al", 0.3816, 0.7179, 0.844], ["O", 0.3614, 0.6636, 0.9617], ["O", 0.4498, 0.4401, 0.8597], ["Al", 0.9852, 0.8318, 0.6574], ["O", 0.9168, 0.935, 0.7494], ["Ga", 0.6035, 0.9481, 0.7284], ["O", 0.711, 0.6389, 0.7628], ["O", 0.0017, 0.168, 0.7179], ["O", 0.5339, 0.0245, 0.6492], ["O", 0.2767, 0.6286, 0.6472], ["O", 0.6822, 0.1472, 0.7341], ["O", 0.7952, 0.8193, 0.8682], ["Al", 0.4872, 0.5549, 0.7044], ["Al", 0.6377, 0.0841, 0.885], ["N", 0.5164, 0.2378, 0.9666], ["O", 0.3078, 0.4917, 0.9092], ["Ga", 0.3239, 0.3304, 0.8861], ["Ga", 0.0626, 0.2071, 0.846], ["O", 0.6611, 0.6175, 0.6911], ["O", 0.4181, 0.6272, 0.7667], ["O", 0.0062, 0.963, 0.9585], ["O", 0.4723, 0.1313, 0.7016], ["Ga", 0.7571, 0.5157, 0.6745], ["Al", 0.9204, 0.6109, 0.9461], ["Al", 0.9105, 0.3022, 0.7821], ["N", 0.9603, 0.6168, 0.7436], ["Al", 0.1802, 0.9847, 0.8467], ["O", 0.2316, 0.6856, 0.774], ["O", 0.285, 0.0086, 0.9304], ["O", 0.6782, 0.375, 0.764], ["Al", 0.8103, 0.9626, 0.7757], ["O", 0.9645, 0.4856, 0.963], ["O", 0.93, 0.1459, 0.7836], ["O", 0.0987, 0.7666, 0.9634]]}, "structure_after_r2scan": {"lattice_angstrom": [[9.567, 5.524, 0.0], [-9.567, 5.524, 0.0], [0.0, 0.0, 46.38]], "sites_fractional": [["Ga", 0.9999, 0.4988, 0.6042], ["Ga", 0.1604, 0.8299, 0.6041], ["Ga", 0.0034, 0.0014, 0.6033], ["Ga", 0.1646, 0.328, 0.6028], ["Ga", 0.3258, 0.6633, 0.6066], ["Ga", 0.3411, 0.1683, 0.604], ["Ga", 0.4956, 0.5045, 0.6059], ["Ga", 0.666, 0.8334, 0.6035], ["Ga", 0.503, 0.0018, 0.6073], ["Ga", 0.6699, 0.3399, 0.609], ["Ga", 0.8289, 0.6633, 0.6051], ["Ga", 0.8328, 0.167, 0.6038], ["N", 0.1664, 0.6686, 0.5903], ["N", 0.3343, 0.9968, 0.5925], ["N", 0.1717, 0.1645, 0.5902], ["N", 0.3266, 0.4995, 0.5903], ["N", 0.4962, 0.8328, 0.593], ["N", 0.5037, 0.3383, 0.5923], ["N", 0.665, 0.6681, 0.5901], ["N", 0.8352, 0.0012, 0.5912], ["N", 0.6648, 0.1691, 0.592], ["N", 0.8304, 0.4991, 0.5908], ["N", 0.9965, 0.8325, 0.5903], ["N", 0.9992, 0.3285, 0.5901], ["Ga", 0.1669, 0.6666, 0.5489], ["Ga", 0.3337, 0.9991, 0.5496], ["Ga", 0.1677, 0.1666, 0.5484], ["Ga", 0.3329, 0.5006, 0.549], ["Ga", 0.4984, 0.833, 0.5498], ["Ga", 0.5021, 0.3352, 0.5499], ["Ga", 0.6666, 0.6664, 0.5488], ["Ga", 0.8338, 0.0004, 0.5488], ["Ga", 0.666, 0.1679, 0.5498], ["Ga", 0.832, 0.4994, 0.5494], ["Ga", 0.9989, 0.8324, 0.5487], ["Ga", 0.0, 0.333, 0.5486], ["N", 0.0, 0.5, 0.5352], ["N", 0.1667, 0.8333, 0.5352], ["N", 0.0, 0.0, 0.5352], ["N", 0.1667, 0.3333, 0.5352], ["N", 0.3333, 0.6667, 0.5352], ["N", 0.3333, 0.1667, 0.5352], ["N", 0.5, 0.5, 0.5352], ["N", 0.6667, 0.8333, 0.5352], ["N", 0.5, 0.0, 0.5352], ["N", 0.6667, 0.3333, 0.5352], ["N", 0.8333, 0.6667, 0.5352], ["N", 0.8333, 0.1667, 0.5352], ["Ga", 0.0, 0.5, 0.493], ["Ga", 0.1667, 0.8333, 0.493], ["Ga", 0.0, 0.0, 0.493], ["Ga", 0.1667, 0.3333, 0.493], ["Ga", 0.3333, 0.6667, 0.493], ["Ga", 0.3333, 0.1667, 0.493], ["Ga", 0.5, 0.5, 0.493], ["Ga", 0.6667, 0.8333, 0.493], ["Ga", 0.5, 0.0, 0.493], ["Ga", 0.6667, 0.3333, 0.493], ["Ga", 0.8333, 0.6667, 0.493], ["Ga", 0.8333, 0.1667, 0.493], ["N", 0.1667, 0.6667, 0.4792], ["N", 0.3333, 1.0, 0.4792], ["N", 0.1667, 0.1667, 0.4792], ["N", 0.3333, 0.5, 0.4792], ["N", 0.5, 0.8333, 0.4792], ["N", 0.5, 0.3333, 0.4792], ["N", 0.6667, 0.6667, 0.4792], ["N", 0.8333, 1.0, 0.4792], ["N", 0.6667, 0.1667, 0.4792], ["N", 0.8333, 0.5, 0.4792], ["N", 0.0, 0.8333, 0.4792], ["N", 1.0, 0.3333, 0.4792], ["Ga", 0.1667, 0.6667, 0.437], ["Ga", 0.3333, 1.0, 0.437], ["Ga", 0.1667, 0.1667, 0.437], ["Ga", 0.3333, 0.5, 0.437], ["Ga", 0.5, 0.8333, 0.437], ["Ga", 0.5, 0.3333, 0.437], ["Ga", 0.6667, 0.6667, 0.437], ["Ga", 0.8333, 1.0, 0.437], ["Ga", 0.6667, 0.1667, 0.437], ["Ga", 0.8333, 0.5, 0.437], ["Ga", 0.0, 0.8333, 0.437], ["Ga", 1.0, 0.3333, 0.437], ["N", 0.0, 0.5, 0.4232], ["N", 0.1667, 0.8333, 0.4232], ["N", 0.0, 0.0, 0.4232], ["N", 0.1667, 0.3333, 0.4232], ["N", 0.3333, 0.6667, 0.4232], ["N", 0.3333, 0.1667, 0.4232], ["N", 0.5, 0.5, 0.4232], ["N", 0.6667, 0.8333, 0.4232], ["N", 0.5, 0.0, 0.4232], ["N", 0.6667, 0.3333, 0.4232], ["N", 0.8333, 0.6667, 0.4232], ["N", 0.8333, 0.1667, 0.4232], ["Ga", 0.0, 0.5, 0.381], ["Ga", 0.1667, 0.8333, 0.381], ["Ga", 0.0, 0.0, 0.381], ["Ga", 0.1667, 0.3333, 0.381], ["Ga", 0.3333, 0.6667, 0.381], ["Ga", 0.3333, 0.1667, 0.381], ["Ga", 0.5, 0.5, 0.381], ["Ga", 0.6667, 0.8333, 0.381], ["Ga", 0.5, 0.0, 0.381], ["Ga", 0.6667, 0.3333, 0.381], ["Ga", 0.8333, 0.6667, 0.381], ["Ga", 0.8333, 0.1667, 0.381], ["N", 0.1667, 0.6667, 0.3672], ["N", 0.3333, 1.0, 0.3672], ["N", 0.1667, 0.1667, 0.3672], ["N", 0.3333, 0.5, 0.3672], ["N", 0.5, 0.8333, 0.3672], ["N", 0.5, 0.3333, 0.3672], ["N", 0.6667, 0.6667, 0.3672], ["N", 0.8333, 1.0, 0.3672], ["N", 0.6667, 0.1667, 0.3672], ["N", 0.8333, 0.5, 0.3672], ["N", 0.0, 0.8333, 0.3672], ["N", 1.0, 0.3333, 0.3672], ["H", 0.3333, 1.0, 0.3452], ["H", 0.1667, 0.1667, 0.3452], ["H", 0.3333, 0.5, 0.3452], ["H", 0.5, 0.8333, 0.3452], ["H", 0.6667, 0.6667, 0.3452], ["H", 0.6667, 0.1667, 0.3452], ["H", 0.8333, 0.5, 0.3452], ["H", 0.0, 0.8333, 0.3452], ["H", 1.0, 0.3333, 0.3452], ["Ga", 0.9971, 0.5009, 0.0023], ["Ga", 0.1581, 0.822, 0.0003], ["Ga", 0.0054, 0.9978, 0.9978], ["Ga", 0.1678, 0.3362, 0.9991], ["Ga", 0.3359, 0.6667, 0.9994], ["Ga", 0.3575, 0.1796, 0.9975], ["Ga", 0.4983, 0.5009, 0.9999], ["Ga", 0.6726, 0.8379, 0.0009], ["Ga", 0.5065, 0.9962, 0.0004], ["Ga", 0.6514, 0.3217, 0.9994], ["Ga", 0.8282, 0.6639, 0.0045], ["Ga", 0.8376, 0.1692, 1.0], ["N", 0.1681, 0.6636, 0.0146], ["N", 0.3342, 0.997, 0.0107], ["N", 0.1767, 0.1692, 0.01], ["N", 0.3322, 0.4983, 0.0141], ["N", 0.5037, 0.8327, 0.0143], ["N", 0.5029, 0.3426, 0.0165], ["N", 0.6616, 0.6684, 0.0145], ["N", 0.8431, 0.0062, 0.0137], ["N", 0.6697, 0.1655, 0.0137], ["N", 0.8246, 0.4915, 0.0143], ["N", 0.9985, 0.8322, 0.0153], ["N", 0.001, 0.3335, 0.0138], ["Ga", 0.1676, 0.6666, 0.0563], ["Ga", 0.3333, 0.9999, 0.0549], ["Ga", 0.1687, 0.1672, 0.0543], ["Ga", 0.3334, 0.4997, 0.0558], ["Ga", 0.5003, 0.8329, 0.0561], ["Ga", 0.5003, 0.335, 0.0571], ["Ga", 0.6645, 0.6664, 0.0565], ["Ga", 0.8353, 0.0012, 0.0557], ["Ga", 0.6676, 0.1671, 0.056], ["Ga", 0.8312, 0.4977, 0.0563], ["Ga", 0.0003, 0.8343, 0.0566], ["Ga", 0.0003, 0.3329, 0.0561], ["N", 0.0, 0.5, 0.0698], ["N", 0.1667, 0.8333, 0.0698], ["N", 0.0, 0.0, 0.0698], ["N", 0.1667, 0.3333, 0.0698], ["N", 0.3333, 0.6667, 0.0698], ["N", 0.3333, 0.1667, 0.0698], ["N", 0.5, 0.5, 0.0698], ["N", 0.6667, 0.8333, 0.0698], ["N", 0.5, 0.0, 0.0698], ["N", 0.6667, 0.3333, 0.0698], ["N", 0.8333, 0.6667, 0.0698], ["N", 0.8333, 0.1667, 0.0698], ["Ga", 0.0, 0.5, 0.112], ["Ga", 0.1667, 0.8333, 0.112], ["Ga", 0.0, 0.0, 0.112], ["Ga", 0.1667, 0.3333, 0.112], ["Ga", 0.3333, 0.6667, 0.112], ["Ga", 0.3333, 0.1667, 0.112], ["Ga", 0.5, 0.5, 0.112], ["Ga", 0.6667, 0.8333, 0.112], ["Ga", 0.5, 0.0, 0.112], ["Ga", 0.6667, 0.3333, 0.112], ["Ga", 0.8333, 0.6667, 0.112], ["Ga", 0.8333, 0.1667, 0.112], ["N", 0.1667, 0.6667, 0.1258], ["N", 0.3333, 1.0, 0.1258], ["N", 0.1667, 0.1667, 0.1258], ["N", 0.3333, 0.5, 0.1258], ["N", 0.5, 0.8333, 0.1258], ["N", 0.5, 0.3333, 0.1258], ["N", 0.6667, 0.6667, 0.1258], ["N", 0.8333, 1.0, 0.1258], ["N", 0.6667, 0.1667, 0.1258], ["N", 0.8333, 0.5, 0.1258], ["N", 0.0, 0.8333, 0.1258], ["N", 1.0, 0.3333, 0.1258], ["Ga", 0.1667, 0.6667, 0.168], ["Ga", 0.3333, 1.0, 0.168], ["Ga", 0.1667, 0.1667, 0.168], ["Ga", 0.3333, 0.5, 0.168], ["Ga", 0.5, 0.8333, 0.168], ["Ga", 0.5, 0.3333, 0.168], ["Ga", 0.6667, 0.6667, 0.168], ["Ga", 0.8333, 1.0, 0.168], ["Ga", 0.6667, 0.1667, 0.168], ["Ga", 0.8333, 0.5, 0.168], ["Ga", 0.0, 0.8333, 0.168], ["Ga", 1.0, 0.3333, 0.168], ["N", 0.0, 0.5, 0.1818], ["N", 0.1667, 0.8333, 0.1818], ["N", 0.0, 0.0, 0.1818], ["N", 0.1667, 0.3333, 0.1818], ["N", 0.3333, 0.6667, 0.1818], ["N", 0.3333, 0.1667, 0.1818], ["N", 0.5, 0.5, 0.1818], ["N", 0.6667, 0.8333, 0.1818], ["N", 0.5, 0.0, 0.1818], ["N", 0.6667, 0.3333, 0.1818], ["N", 0.8333, 0.6667, 0.1818], ["N", 0.8333, 0.1667, 0.1818], ["Ga", 0.0, 0.5, 0.224], ["Ga", 0.1667, 0.8333, 0.224], ["Ga", 0.0, 0.0, 0.224], ["Ga", 0.1667, 0.3333, 0.224], ["Ga", 0.3333, 0.6667, 0.224], ["Ga", 0.3333, 0.1667, 0.224], ["Ga", 0.5, 0.5, 0.224], ["Ga", 0.6667, 0.8333, 0.224], ["Ga", 0.5, 0.0, 0.224], ["Ga", 0.6667, 0.3333, 0.224], ["Ga", 0.8333, 0.6667, 0.224], ["Ga", 0.8333, 0.1667, 0.224], ["N", 0.1667, 0.6667, 0.2378], ["N", 0.3333, 1.0, 0.2378], ["N", 0.1667, 0.1667, 0.2378], ["N", 0.3333, 0.5, 0.2378], ["N", 0.5, 0.8333, 0.2378], ["N", 0.5, 0.3333, 0.2378], ["N", 0.6667, 0.6667, 0.2378], ["N", 0.8333, 1.0, 0.2378], ["N", 0.6667, 0.1667, 0.2378], ["N", 0.8333, 0.5, 0.2378], ["N", 0.0, 0.8333, 0.2378], ["N", 1.0, 0.3333, 0.2378], ["H", 0.3333, 1.0, 0.2598], ["H", 0.1667, 0.1667, 0.2598], ["H", 0.3333, 0.5, 0.2598], ["H", 0.5, 0.8333, 0.2598], ["H", 0.6667, 0.6667, 0.2598], ["H", 0.6667, 0.1667, 0.2598], ["H", 0.8333, 0.5, 0.2598], ["H", 0.0, 0.8333, 0.2598], ["H", 1.0, 0.3333, 0.2598], ["O", 0.6856, 0.9787, 0.9066], ["Al", 0.504, 0.1674, 0.6643], ["O", 0.6553, 0.7036, 0.917], ["O", 0.6799, 0.8526, 0.6442], ["Al", 0.3354, 0.5121, 0.9452], ["O", 0.0403, 0.5964, 0.8131], ["Al", 0.1029, 0.8973, 0.9403], ["Al", 0.3508, 0.0075, 0.7296], ["Al", 0.3636, 0.1802, 0.7883], ["O", 0.9697, 0.8631, 0.6956], ["O", 0.164, 0.5543, 0.7246], ["O", 0.8471, 0.0849, 0.8454], ["O", 0.3544, 0.1616, 0.6451], ["O", 0.2024, 0.7657, 0.6933], ["Al", 0.1203, 0.2441, 0.7816], ["O", 0.3181, 0.5681, 0.8212], ["Al", 0.3139, 0.722, 0.713], ["O", 0.7953, 0.6399, 0.9657], ["O", 0.7215, 0.8797, 0.962], ["Al", 0.8424, 0.419, 0.896], ["O", 0.7597, 0.4527, 0.926], ["O", 0.791, 0.2959, 0.8081], ["O", 0.1998, 0.6014, 0.8613], ["O", 0.3017, 0.4444, 0.6921], ["Al", 0.0716, 0.9488, 0.7635], ["Ga", 0.8031, 0.7833, 0.9414], ["Al", 0.675, 0.3636, 0.8015], ["Al", 0.7022, 0.0104, 0.9444], ["Al", 0.8111, 0.707, 0.7926], ["O", 0.138, 0.3001, 0.8798], ["O", 0.3276, 0.9733, 0.8634], ["Al", 0.6533, 0.6863, 0.6564], ["Al", 0.8517, 0.3326, 0.6578], ["O", 0.7733, 0.256, 0.8803], ["Al", 0.7507, 0.529, 0.7425], ["Al", 0.6407, 0.8012, 0.8897], ["N", 0.9934, 0.4854, 0.643], ["O", 0.4807, 0.4544, 0.7314], ["O", 0.4663, 0.4704, 0.9592], ["N", 0.4067, 0.8772, 0.738], ["Ga", 0.1947, 0.2881, 0.7151], ["O", 0.426, 0.1493, 0.7546], ["O", 0.7008, 0.4161, 0.7121], ["Al", 0.0475, 0.7599, 0.7131], ["O", 0.8469, 0.1828, 0.9569], ["O", 0.8671, 0.5505, 0.8712], ["Al", 0.4938, 0.5238, 0.7645], ["O", 0.7806, 0.5578, 0.8142], ["O", 0.0454, 0.0088, 0.6436], ["O", 0.274, 0.0251, 0.8126], ["Al", 0.2146, 0.5233, 0.7599], ["Ga", 0.3642, 0.4279, 0.8242], ["Al", 0.937, 0.6219, 0.837], ["Al", 0.2006, 0.1632, 0.6583], ["O", 0.5461, 0.9991, 0.9599], ["O", 0.9541, 0.6044, 0.6888], ["Al", 0.1598, 0.4688, 0.8877], ["O", 0.6119, 0.0825, 0.847], ["O", 0.5157, 0.22, 0.812], ["Al", 0.0612, 0.6774, 0.7772], ["O", 0.4613, 0.7095, 0.7034], ["Ga", 0.4398, 0.0271, 0.8286], ["N", 0.6759, 0.3333, 0.6522], ["Al", 0.4613, 0.0804, 0.9429], ["O", 0.432, 0.2851, 0.9092], ["O", 0.9985, 0.7981, 0.787], ["O", 0.235, 0.1251, 0.8759], ["O", 0.9931, 0.3499, 0.8432], ["O", 0.8228, 0.1661, 0.6445], ["O", 0.7948, 0.8507, 0.8056], ["Al", 0.9714, 0.4852, 0.7194], ["O", 0.0065, 0.4306, 0.9103], ["O", 0.163, 0.9102, 0.737], ["O", 0.1839, 0.2796, 0.8178], ["N", 0.8141, 0.6816, 0.6455], ["O", 0.2082, 0.3571, 0.752], ["O", 0.51, 0.7828, 0.8675], ["Al", 0.8488, 0.1991, 0.7185], ["O", 0.8953, 0.3365, 0.6939], ["N", 0.4851, 0.5505, 0.6438], ["O", 0.2073, 0.1544, 0.6951], ["O", 0.024, 0.7965, 0.8507], ["Al", 0.4182, 0.7963, 0.7751], ["O", 0.1135, 0.7975, 0.6435], ["O", 0.1548, 0.3736, 0.9593], ["Al", 0.5912, 0.2507, 0.7328], ["N", 0.7487, 0.998, 0.7019], ["Ga", 0.6864, 0.0024, 0.6636], ["O", 0.0373, 0.027, 0.8392], ["Al", 0.9119, 0.9807, 0.7114], ["O", 0.4145, 0.8482, 0.814], ["Al", 0.1136, 0.6492, 0.6609], ["Al", 0.3555, 0.0918, 0.8936], ["Al", 0.3076, 0.4905, 0.6558], ["Al", 0.1262, 0.501, 0.8249], ["O", 0.196, 0.3124, 0.6424], ["Al", 0.9935, 0.3571, 0.9458], ["Al", 0.8567, 0.9333, 0.8396], ["O", 0.0887, 0.4142, 0.7891], ["Ga", 0.8987, 0.7401, 0.8821], ["Al", 0.8023, 0.2196, 0.8425], ["O", 0.1771, 0.1217, 0.7741], ["O", 0.4341, 0.3886, 0.7912], ["Ga", 0.5579, 0.3842, 0.9379], ["O", 0.6293, 0.9038, 0.7671], ["N", 0.9514, 0.7624, 0.9196], ["O", 0.9199, 0.3441, 0.7456], ["O", 0.5166, 0.1001, 0.9069], ["Al", 0.3744, 0.7203, 0.8436], ["O", 0.3584, 0.6617, 0.9615], ["O", 0.4414, 0.4322, 0.8577], ["Al", 0.9818, 0.8336, 0.6574], ["O", 0.9082, 0.9315, 0.7497], ["Ga", 0.5964, 0.9491, 0.7287], ["O", 0.6897, 0.6271, 0.7649], ["O", 0.9964, 0.1668, 0.7173], ["O", 0.5308, 0.0266, 0.649], ["O", 0.2722, 0.63, 0.6466], ["O", 0.6781, 0.1486, 0.7341], ["O", 0.7871, 0.8146, 0.8684], ["Al", 0.4815, 0.5603, 0.7038], ["Al", 0.6314, 0.0791, 0.8845], ["N", 0.5145, 0.2365, 0.9662], ["O", 0.3069, 0.4939, 0.9087], ["Ga", 0.3199, 0.3274, 0.8856], ["Ga", 0.0504, 0.2034, 0.8472], ["O", 0.6573, 0.6234, 0.6913], ["O", 0.4075, 0.6244, 0.7664], ["O", 0.0076, 0.9649, 0.9588], ["O", 0.4684, 0.132, 0.7018], ["Ga", 0.7528, 0.5173, 0.6746], ["Al", 0.9171, 0.6086, 0.9459], ["Al", 0.9071, 0.2998, 0.7812], ["N", 0.9496, 0.6183, 0.7437], ["Al", 0.1765, 0.9892, 0.8464], ["O", 0.2223, 0.6862, 0.7735], ["O", 0.2815, 0.0071, 0.9305], ["O", 0.6755, 0.3759, 0.7643], ["Al", 0.802, 0.9604, 0.7758], ["O", 0.962, 0.4837, 0.9628], ["O", 0.9226, 0.1439, 0.7828], ["O", 0.0949, 0.7644, 0.9631]]}, "definitions": "The barrier for holes is the channel's valence edge less the insulator's, and that for electrons is the insulator's conduction edge less the channel's. By our own rule, the glass's valence edge passes over one filled level for every 20 anions, which in oxides usually puts it 0.2 to 0.7 eV under the highest, and with nitrogen can put it further. Its conduction edge passes over up to as many empty levels that are spread over fewer than ten atoms.", "run_times": ["r²SCAN and HSE06 on the channel's crystal (4 atoms): 11 s on 16 vCPUs (Intel Xeon).", "melt, quench and vibrations of the glass with PET-MAD, 6 runs (124 atoms): 2,200 to 2,322 s each on 4 vCPUs (AMD EPYC).", "r²SCAN relaxation of the glass in the DFT code, 6 runs (124 atoms): 117 to 654 s each on 16 vCPUs (AMD EPYC, Intel Xeon).", "levels of the glass in the DFT code, once with HSE06 and twice with dielectric-dependent PBE0, 6 runs (124 atoms): 199 to 460 s each on 16 vCPUs (AMD EPYC, Intel Xeon).", "melt and quench of the insulator on the channel with PET-MAD, 10 runs (310 atoms): 1,285 to 2,459 s each on 16 vCPUs (AMD EPYC).", "r²SCAN relaxation of the stack in the DFT code, 10 runs (400 atoms): 300 to 964 s each on 16 vCPUs (AMD EPYC, Intel Xeon)."]}